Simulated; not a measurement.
{"formula": "SrRuRh2Ga4", "space_group": "R-3m", "property": "optical response and colour of a metal", "method": {"name": "r²SCAN", "program": "dft", "known_error": "In our tests on 21 metals, its reflectance near 633 nm missed the measured one by 4 percentage points in the median, but by 19 to 28 in copper, TiN and AuAl₂, and in an earlier test by 38 in VN."}, "notes": ["The spectrum is that of independent particles, without local fields or spin–orbit coupling. The free electrons' damping isn't calculated, but taken as 0.1 eV. The transitions between bands are smeared by 0.1 eV, and their lifetimes, which would smooth peaks and dips, are left out.", "A reflectance is a flat surface's at normal incidence, and the colour is that of its mirror reflection in daylight. They and ε are means over polarisations. The film is free-standing and has that mean ε, and the sunlight is AM1.5G. The sphere is far smaller than the wavelength, and a value for a range is a mean over photon energy.", "The lowest plasmon is taken as the first energy at which ε₁ rises through zero with an ε₂ under 2, or under 5 if that zero is sharp. The strongest peak of energy loss can lie far higher. Over 8 eV ε₁ often grazes zero, so the plasmon can be many eV wide, and another zero could have counted. Its energy hasn't been tested against measurement."], "values": {"unscreened_plasma_energy_of_free_electrons_eV": 3.58, "least_unscreened_plasma_energy_over_polarisations_eV": 1.11, "polarisation_of_plasmon_and_onset": "across c", "lowest_plasmon_eV": 14.92, "interband_onset_eV": null, "reflectance_percent": {"450 nm": 43, "550 nm": 51, "633 nm": 50, "650 nm": 49}, "permittivity_at_633_nm": {"ε1": 3.9, "ε2": 18}, "interband_ε2": {"0.5 eV": 23, "0.75 eV": 35, "1 eV": 21, "1.25 eV": 24, "1.5 eV": 20, "2 eV": 19, "3 eV": 11, "5 eV": 5.5}, "colour_CIELAB": {"L*": 76, "a*": -2, "b*": 6, "C*": 6}, "sunlight_absorbed_by_an_opaque_piece_percent": 48, "daylight_through_a_10_nm_film_percent": 27, "width_of_hyperbolic_range_eV": 0.12, "absorption_of_a_small_sphere_in_water_um2_per_um3": {"400 to 700 nm": 17, "700 to 1350 nm": 5.1}, "mean_interband_ε2_from_800_to_2500_nm": 26}, "structure": {"cell": {"a": 4.197, "c": 27.903}, "sites": [["Sr", "3a", 0, 0, 0], ["Ru", "3b", 0, 0, 0.5], ["Rh", "6c", 0, 0, 0.2323], ["Ga", "6c", 0, 0, 0.135], ["Ga", "6c", 0, 0, 0.4099]], "relaxed_in": "r²SCAN", "starting_structure": "a calculated one from the Alexandria database"}, "ground_state": {"method": "r²SCAN", "program": "dft", "energy_above_hull_meV_per_atom": 51, "magnetic_order": "none"}, "notes_on_the_results": {"notes": ["The free electrons' plasma energy is 3.58 eV (4.3 across c and 1.1 along c). The plasmon is given for light polarised across c, where the crystal conducts best. That polarisation's ε₁ first rises through zero at 1.03 eV, but with an ε₂ of 29 that is too damped to count as a plasmon. The lowest zero that is sharp, or has little loss, is the plasmon at 14.92 eV.", "Up to 8 eV, the mean ε₂ of the transitions between bands has local peaks of 35 at 0.7 eV, 7.1 at 5.4 eV and 8.3 at 7.6 eV. For light polarised across c, the ε₂ of the transitions between bands is already over 1 at 0.3 eV, the lowest energy that is looked at, so no onset is given. A clear window, in which it stays under 1 just above the plasmon, is looked for only where the plasmon lies under 5 eV.", "At 633 nm, depending on the polarisation, it reflects 51% across c and 47% along c, a contrast of 3 points by the unrounded values.", "The absorption of a small sphere of it in water has no strong, clear peak between 0.5 and 5 eV, but rises to 48 μm² per μm³ by 5 eV. The sphere's plasmon needs ε₁ near −3.5 and a small ε₂.", "From 0.3 eV, the lowest energy that is looked at, to 0.42 eV the crystal is hyperbolic: ε₁ is negative for one polarisation and positive for another, and in both larger in size than ε₂. The loss matters least at 0.30 eV, where ε is −134 + 68i across c and 19 + 5.6i along c. Its upper end is set by the negative ε₁, and just beyond it ε is −39 + 41i across c."]}, "run_times": {"this_property": ["r²SCAN single point with independent-particle optics (8 atoms, 512 k-points, 120 bands, k·p interpolation between the k-points): 73 s on 4 vCPUs (AMD EPYC)."]}}